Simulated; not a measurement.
{"formula": "ZnIn2Se4", "space_group": "I-4", "property": "shifts of the vibrations at Γ with pressure", "method": {"name": "harmonic modes at Γ, from force constants by displacements in r²SCAN+rVV10, in cells with 2% less and more volume, with the shape and atoms relaxed", "program": "The DFT code, with our own scripts for the modes and their slopes", "known_error": "In our tests on 14 insulators without moments, half of 62 measured slopes, all under 10 cm⁻¹ per GPa, were met within 0.4, and nine in ten within 1.1."}, "notes": ["A Grüneisen parameter is −d ln ν/d ln V, and a slope is that times the frequency over the bulk modulus, both at zero pressure and 0 K.", "In our tests, two codes' Grüneisen parameters differed by up to 0.15 for lines above 170 cm⁻¹, and mostly by up to 0.4 for those from 90 to 150, and none under 90 was compared. For a line near 90 cm⁻¹ that pressure softens fast, they were −5.9 and −4.4.", "Polar modes are taken at their transverse frequencies.", "The remaining notes are on the crystal's structure and ground state.", "The gap in r²SCAN+rVV10 is typically 20 to 30% too narrow, by our tests."], "values": {"highest_mode_slope_cm-1_per_GPa": 6.8, "highest_mode_gruneisen_parameter": 1.19, "least_gruneisen_parameter_of_modes_from_50_cm-1": -0.2, "modes": [{"frequency_cm-1": 67, "symmetry": "E", "allowed_in": "Raman and infrared", "gruneisen_parameter": -0.2, "slope_cm-1_per_GPa": -0.4, "kinetic_energy_and_motion": "In 47%, Se 43%"}, {"frequency_cm-1": 75, "symmetry": "B", "allowed_in": "Raman and infrared", "gruneisen_parameter": 0.4, "slope_cm-1_per_GPa": 0.8, "kinetic_energy_and_motion": "In 35%, Se 34%, Zn 31%"}, {"frequency_cm-1": 85, "symmetry": "E", "allowed_in": "Raman and infrared", "gruneisen_parameter": 0.3, "slope_cm-1_per_GPa": 0.6, "kinetic_energy_and_motion": "Se 50%, In 26%, Zn 24%"}, {"frequency_cm-1": 100, "symmetry": "B", "allowed_in": "Raman and infrared", "gruneisen_parameter": 0.2, "slope_cm-1_per_GPa": 0.5, "kinetic_energy_and_motion": "In 52%, Se 48%"}, {"frequency_cm-1": 136, "symmetry": "A", "allowed_in": "Raman", "gruneisen_parameter": 1.6, "slope_cm-1_per_GPa": 5.6, "kinetic_energy_and_motion": "Se 100%"}, {"frequency_cm-1": 180, "symmetry": "A", "allowed_in": "Raman", "gruneisen_parameter": 0.79, "slope_cm-1_per_GPa": 3.7, "kinetic_energy_and_motion": "Se 100%"}, {"frequency_cm-1": 186, "symmetry": "E", "allowed_in": "Raman and infrared", "gruneisen_parameter": 1.11, "slope_cm-1_per_GPa": 5.4, "kinetic_energy_and_motion": "Zn 53%, Se 38%; stretches Zn–Se"}, {"frequency_cm-1": 192, "symmetry": "A", "allowed_in": "Raman", "gruneisen_parameter": 0.66, "slope_cm-1_per_GPa": 3.3, "kinetic_energy_and_motion": "Se 100%; stretches In–Se"}, {"frequency_cm-1": 198, "symmetry": "B", "allowed_in": "Raman and infrared", "gruneisen_parameter": 0.64, "slope_cm-1_per_GPa": 3.3, "kinetic_energy_and_motion": "Se 67%, In 32%; stretches In–Se"}, {"frequency_cm-1": 201, "symmetry": "E", "allowed_in": "Raman and infrared", "gruneisen_parameter": 0.92, "slope_cm-1_per_GPa": 4.8, "kinetic_energy_and_motion": "Se 54%, In 43%; stretches In–Se"}, {"frequency_cm-1": 209, "symmetry": "B", "allowed_in": "Raman and infrared", "gruneisen_parameter": 0.9, "slope_cm-1_per_GPa": 4.9, "kinetic_energy_and_motion": "Zn 45%, Se 30%, In 26%; stretches Zn–Se"}, {"frequency_cm-1": 212, "symmetry": "E", "allowed_in": "Raman and infrared", "gruneisen_parameter": 0.82, "slope_cm-1_per_GPa": 4.5, "kinetic_energy_and_motion": "Se 63%, In 37%; stretches In–Se"}, {"frequency_cm-1": 220, "symmetry": "B", "allowed_in": "Raman and infrared", "gruneisen_parameter": 1.19, "slope_cm-1_per_GPa": 6.8, "kinetic_energy_and_motion": "Se 69%, In 18%; stretches In–Se and Zn–Se"}], "bulk_modulus_GPa": 38, "percent_change_of_axes_for_1_percent_of_volume": {"a": 0.33, "c": 0.35}}, "structure": {"cell": {"a": 5.702, "c": 11.535}, "sites": [["Zn", "2a", 0, 0, 0], ["In", "2b", 0, 0, 0.5], ["In", "2c", 0, 0.5, 0.25], ["Se", "8g", 0.2153, 0.2635, 0.8685]], "relaxed_in": "r²SCAN+rVV10", "starting_structure": "a measured one from the Crystallography Open Database"}, "ground_state": {"method": "r²SCAN+rVV10", "program": "dft", "energy_above_hull_meV_per_atom": 0, "magnetic_order": "none"}, "notes_on_the_results": {"notes": ["A separate calculation of its harmonic spectrum, by frozen waves, found no imaginary mode at its own wavevectors."]}, "run_times": {"this_property": ["r²SCAN+rVV10 relaxation in a fixed cell, 7 runs (7 atoms, 200 k-points): from 6 s (2 steps) to 12 s (3 steps) on 16 vCPUs (AMD EPYC), summing to 66 s.", "r²SCAN+rVV10 finite-difference Γ-point phonons with their ground state, 3 runs (7 atoms, 128 k-points): 56 to 93 s each on 16 vCPUs (AMD EPYC), summing to 3.5 min.", "Together these used 73 vCPU-minutes."]}}